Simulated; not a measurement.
{"formula": "C26H26N2O3S", "space_group": "P1", "property": "spin–orbit splittings at the band edges", "method": {"name": "r²SCAN with spin–orbit coupling", "program": "dft", "known_error": "In our tests on 11 semiconductors with no atom heavier than tellurium, r²SCAN's split-off energies were typically 5% under the measured ones (in Carrier and Wei, arXiv:cond-mat/0403409), while its gaps are usually too narrow, and its spin splittings have had only one test against measurement (Sakano et al., arXiv:1205.3005)."}, "notes": ["The bands, and so the gap, were made self-consistent with spin–orbit coupling, with no atom moved.", "Coordinates of k are in the reciprocal axes of the conventional cell."], "caution": "The crystal's structure or ground state is in some doubt; see the notes after the results.", "structure": {"cell": {"a": 7.67, "b": 8.07, "c": 9.746, "alpha": 67.15, "beta": 72.6, "gamma": 85.22}, "sites": [["C", "1a", 0, 0, 0], ["C", "1a", 0.0213, 0.3618, 0.396], ["C", "1a", 0.1681, 0.9137, 0.0122], ["C", "1a", 0.2974, 0.8718, 0.9009], ["C", "1a", 0.3437, 0.4592, 0.526], ["C", "1a", 0.3816, 0.2758, 0.1315], ["C", "1a", 0.429, 0.6237, 0.4941], ["C", "1a", 0.4432, 0.3249, 0.8528], ["C", "1a", 0.447, 0.3158, 0.5148], ["C", "1a", 0.4632, 0.7865, 0.9236], ["C", "1a", 0.5164, 0.7445, 0.0601], ["C", "1a", 0.585, 0.7392, 0.8049], ["C", "1a", 0.6156, 0.6419, 0.456], ["C", "1a", 0.6402, 0.3294, 0.4746], ["C", "1a", 0.6746, 0.6578, 0.0736], ["C", "1a", 0.6621, 0.1732, 0.9943], ["C", "1a", 0.7264, 0.4947, 0.4466], ["C", "1a", 0.7159, 0.103, 0.1326], ["C", "1a", 0.7496, 0.1825, 0.4638], ["C", "1a", 0.7418, 0.6518, 0.8247], ["C", "1a", 0.7799, 0.1488, 0.8602], ["C", "1a", 0.8808, 0.0224, 0.1328], ["C", "1a", 0.9193, 0.507, 0.4075], ["C", "1a", 0.9368, 0.1983, 0.4249], ["C", "1a", 0.9427, 0.0644, 0.8639], ["C", "1a", 0.9515, 0.5138, 0.9816], ["H", "1a", -0.0114, 0.4349, 0.9092], ["H", "1a", 0.0269, 0.0461, 0.7596], ["H", "1a", 0.0619, 0.6115, 0.9475], ["H", "1a", 0.1688, 0.3727, 0.3654], ["H", "1a", 0.1916, 0.8799, 0.1246], ["H", "1a", 0.1958, 0.4483, 0.5606], ["H", "1a", 0.2771, 0.8993, 0.7884], ["H", "1a", 0.2735, 0.3654, 0.1004], ["H", "1a", 0.3346, 0.419, 0.8632], ["H", "1a", 0.3208, 0.1448, 0.2173], ["H", "1a", 0.3838, 0.1892, 0.5365], ["H", "1a", 0.4347, 0.7792, 0.1565], ["H", "1a", 0.4536, 0.3332, 0.1852], ["H", "1a", 0.3917, 0.2142, 0.8357], ["H", "1a", 0.554, 0.3966, 0.7497], ["H", "1a", 0.5525, 0.7706, 0.6968], ["H", "1a", 0.6263, 0.1105, 0.2392], ["H", "1a", 0.6789, 0.7693, 0.4316], ["H", "1a", 0.6813, 0.0582, 0.4865], ["H", "1a", 0.7202, 0.6231, 0.1758], ["H", "1a", 0.7409, 0.1937, 0.7538], ["H", "1a", 0.8394, 0.6144, 0.7365], ["H", "1a", 0.9229, 0.9736, 0.2384], ["H", "1a", 0.9244, 0.425, 0.1036], ["H", "1a", 0.9861, 0.6315, 0.3873], ["H", "1a", 1.0201, 0.0852, 0.4165], ["O", "1a", 0.144, 0.7347, 0.6515], ["O", "1a", 0.2103, 0.8499, 0.3692], ["O", "1a", 0.4006, 0.949, 0.4871], ["N", "1a", 0.5043, 0.2618, 0.9909], ["N", "1a", 0.7847, 0.6088, 0.9591], ["S", "1a", 0.284, 0.8053, 0.5015]], "relaxed_in": "r²SCAN+rVV10", "starting_structure": "a measured one from the Crystallography Open Database"}, "values": {"r²SCAN_gap_without_the_coupling_eV": 1.72, "r²SCAN_gap_with_the_coupling_eV": 1.73, "valence_top_at": "zone-boundary point k = (0.5, 0, 0)", "conduction_bottom_at": "near k = (0.08, 0.29, 0.21)", "valence_spin_splitting_meV": 0, "valence_spin_splitting_coefficient_α_eV_Å": "under 0.05", "conduction_spin_splitting_meV": 0}, "ground_state": {"method": "r²SCAN+rVV10", "program": "dft", "energy_above_hull_meV_per_atom": 177, "magnetic_order": "none"}, "notes_on_the_results": {"notes": ["Without the coupling, neither edge is a threefold level that lies clear of the other bands, so no split-off energy is given.", "Spins at the valence edge: the band's two branches lie within 1 meV of each other. Near the zone-boundary point k = (0.5, 0, 0) they have no splitting that is linear in k, or one with a coefficient under 0.05 eV Å.", "Spins at the conduction edge: the band's two branches lie within 1 meV of each other. The edge is a valley away from the k-points at which time reversal makes them meet, so it has no linear coefficient.", "The remaining notes are on the crystal's structure and ground state.", "Its volume ends 6% smaller than in the measured structure from which it began. The calculation leaves out thermal and zero-point expansion.", "In our tests on crystals of molecules, so narrow a gap in r²SCAN+rVV10 was typically 25 to 40% narrower than HSE06's, which may itself be too narrow."]}, "run_times": {"this_property": ["r²SCAN single point, 2 runs (58 atoms): 10 s (18 k-points) and 30 s (84 k-points) on 16 vCPUs (AMD EPYC).", "r²SCAN single point with band energies, 3 runs (58 atoms, 18 k-points): from 13 s (bands at 15 k-points) to 42 s (bands at 90 k-points) on 16 vCPUs, summing to 82 s.", "r²SCAN+SOC single point with band energies (58 atoms, 18 k-points, with a search for the band edges over many further k-points): 88 s on 16 vCPUs (AMD EPYC).", "Together these used 56 vCPU-minutes."]}}